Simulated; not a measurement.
{"molecule": "Al(PH3)", "what": "The cross section and rate for the ionisation of (phosphine)aluminium by electrons, with its polarisability, in the gas", "formula": "H3AlP", "ligands": {"PH3": "phosphine"}, "about": "Each species is calculated as one molecule in vacuum, in its lowest form found. Molecules are chosen to fill series, and some have never been made.", "series": ["The ions of M(PH3), in the gas", "The ions of AlL (L neutral), in the gas", "The ions of AlHₙ(PH3), in the gas", "The ions of AlMeₙ(PH3), in the gas", "The ions of AlClₙ(PH3), in the gas"], "method": {"structure": "The lowest form found of the neutral, a doublet, from starts that the learned potential OrbMol-v2 proposed. It was relaxed in ωB97X-D3(BJ), in PySCF.", "cross_section": "The binary-encounter-Bethe (BEB) model of Kim and Rudd (Phys. Rev. A 50, 3954), a formula with no fitted constant, on the binding and kinetic energies of Hartree–Fock orbitals from PySCF 2.15.1. Those are in def2-TZVP. The level with the largest share (97%) of the orbital that ωB97X-D3(BJ)'s ion lacks is moved to ωB97M-V's vertical ionisation energy, as is any that lies above that, and the others keep Hartree–Fock's energies, which are often too deep. The rates depend strongly on those levels, so they're rougher than the peak. It's the total over all the ions that a collision gives, but leaves out excitation followed by autoionisation. Orbitals of like energies are listed together. Atoms beyond Ne have that basis uncontracted, and SBKJC core potentials, after Huo and Kim (Chem. Phys. Lett. 319, 576). Ionisation from those cores is left out.", "on_G₀W₀'s_levels": "The same sum, on ωB97X-D3(BJ)'s orbitals in that basis, with their binding energies from PySCF's G₀W₀ (density-fitted, by analytic continuation), and with no level moved. Each estimates a band of the photoelectron spectrum, without spin–orbit coupling, though beyond about 20 eV a real band often breaks up into satellites. Levels that DFT puts deeper than 40 eV only keep DFT's energies, and are marked so. A level's make-up is Löwdin's, in the free atoms' orbitals. Each spin has levels of its own, which only roughly stand for the ion's multiplets.", "dipole_and_polarisability": "ωB97M-V without its VV10 term, in PySCF, with all electrons in x2c-TZVPPall and diffuse functions. The polarisability is the electronic part alone, from the dipole in small static fields."}, "checks_against_measurements": ["On 13 measured peak cross sections of main-group molecules (etchants, CO2 and halides of Si, Ga, Ge and Sn), BEB on Hartree–Fock's levels is off by a mean of 1.54 Å² (20.6%), and it misses the limits that were set beforehand (20% in values, 50% in their differences, and 85% of those with the right sign). Its mean signed error is -9.8%, and its largest is 3.71 Å². Its differences between related molecules are 38% off, and 10 of the 11 that are clearly not zero have the right sign. On those 13, BEB on G₀W₀'s levels is off by 22.7%, and misses the limits too. On 7 more (alcohols, oxides of nitrogen and C2H2), which are too few to judge, the two are off by 12.5% and 20.6%, or 16.1% and 19.5% with a rough value for SiMe4.", "The rates, and the cross sections away from the peak, aren't checked.", "On 240 measured photoelectron bands up to 20 eV, of 50 small closed-shell molecules with no metal (matched in order), G₀W₀ is off by a mean of 0.24 eV (1.6%) and at most 1.0 eV, which passes the limit of 3% that was set beforehand. On 58 measured first bands of closed shells, many with heavy atoms, G₀W₀ is off by a mean of 0.15 eV (1.3%) and at most 0.5 eV, which passes the limit of 3% that was set beforehand. Radicals' aren't checked.", "On 16 measured polarisabilities (of hydrides, halides, three metallocenes and OsO4), ωB97M-V is off by a mean of 0.31 Å³ (3.6%), which passes the limit of 6% that was set beforehand, as do its trends. It had no case like this one, so this counts as unchecked."], "vertical_ionisation_energy_eV": {"ωB97M-V": 5.36, "PBE0-D3(BJ)": 5.71, "r²SCAN-D4": 5.83, "B2GP-PLYP-D3(BJ)": 5.49, "CCSD(T)": 5.58}, "Hartree–Fock_orbitals_[binding_eV,kinetic_eV,electrons]": [[5.7, 8.0, 1, "moved to the ionisation energy"], [8.0, 8.2, 1], [8.7, 9.7, 1], [13.1, 12.2, 1], [13.8, 11.4, 1], [15.2, 16.6, 2], [15.6, 16.0, 2], [24.4, 9.9, 2]], "BEB_cross_section_Å²": {"8 eV": 1.6, "10 eV": 3.11, "12 eV": 4.37, "15 eV": 5.82, "20 eV": 7.94, "30 eV": 9.94, "50 eV": 10.5, "70 eV": 9.84, "100 eV": 8.68, "200 eV": 6.04, "500 eV": 3.21, "1000 eV": 1.87}, "its_peak": {"eV": 44, "Å²": 10.5}, "BEB_rate_coefficient_for_Maxwellian_electrons_m³_per_s": {"kT = 2 eV": {"value": 3.9e-15, "with_the_methods'_highest_and_lowest_ionisation_energies": [2.8e-15, 3.9e-15]}, "kT = 3 eV": {"value": 1.4e-14, "with_the_methods'_highest_and_lowest_ionisation_energies": [1.1e-14, 1.4e-14]}, "kT = 5 eV": {"value": 4.4e-14, "with_the_methods'_highest_and_lowest_ionisation_energies": [3.8e-14, 4.4e-14]}, "kT = 10 eV": {"value": 1.3e-13, "with_the_methods'_highest_and_lowest_ionisation_energies": [1.2e-13, 1.3e-13]}}, "on_G₀W₀'s_levels": {"G₀W₀_levels_[binding_eV,kinetic_eV,electrons,make-up]": [[5.6, 8.8, 1, "82% Al 3p"], [8.3, 9.1, 1, "67% Al 3s"], [8.9, 10.0, 1, "61% Al 3s"], [12.5, 11.6, 1, "57% P 3p, 25% Al 3s"], [12.8, 11.4, 1, "51% P 3p, 29% Al 3s"], [14.3, 16.5, 2, "50% H 1s, 46% P 3p"], [14.6, 15.8, 2, "48% P 3p, 45% H 1s"], [21.5, 9.9, 2, "57% P 3s, 36% H 1s"]], "BEB_cross_section_Å²": {"8 eV": 1.23, "10 eV": 2.51, "12 eV": 3.69, "15 eV": 5.3, "20 eV": 7.62, "30 eV": 9.89, "50 eV": 10.6, "70 eV": 9.99, "100 eV": 8.84, "200 eV": 6.16, "500 eV": 3.28, "1000 eV": 1.91}, "its_peak": {"eV": 45, "Å²": 10.6}, "BEB_rate_coefficient_for_Maxwellian_electrons_m³_per_s": {"kT = 2 eV": 3e-15, "kT = 3 eV": 1.1e-14, "kT = 5 eV": 3.9e-14, "kT = 10 eV": 1.2e-13}, "agreement": "Its first level, at 5.64 eV, is 5% above ωB97M-V's vertical ionisation energy. Its peak is 1% above that on Hartree–Fock's levels, and its rate at kT = 3 eV is 16% below theirs."}, "in_ωB97M-V": {"dipole_moment_D": 2.1, "mean_polarisability_Å³": 15.3}, "atoms_in_ωB97X-D3(BJ)_Å": "Al 0.000 0.000 0.000; P 2.238 -0.824 0.941; H 3.218 -1.651 0.338; H 2.588 -1.127 2.280; H 2.936 0.397 0.838", "run_times": ["ωB97X-D3(BJ) relaxations of a neutral species, with its vibrations, and its single points in four functionals and with spin–orbit coupling, and its ions at that structure, its Hartree–Fock orbitals and its dipole in small fields, in PySCF (5 atoms): 155 s on 4 vCPUs (AMD EPYC).", "ωB97X-D3(BJ) single points of a neutral and its cation, with the neutral's Hartree–Fock orbitals and G0W0 levels, in PySCF (5 atoms): 36 s on 4 vCPUs (Intel Xeon)."]}